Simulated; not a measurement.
{"formula": "Ca2N2S", "space_group": "C2/c", "property": "band gap and magnetic moments under pressure", "method": {"name": "r²SCAN, from cells of slightly less and more volume with the shape and atoms relaxed, at 0 K", "program": "dft", "known_error": "In our tests of r²SCAN on nine mostly stiff crystals without moments, the gap's dE/d ln V was on average 1.0 eV from the measured one and its dE/dP 7 meV per GPa, though a soft crystal's error per GPa can be many times that, and those tests say nothing of a magnet's slopes."}, "notes": ["The remaining notes are on the crystal's structure and ground state.", "r²SCAN can choose the wrong magnetic order, or give one to a crystal that really has none."], "caution": "Some of these results are doubtful; see the notes after them.", "structure": {"cell": {"a": 13.228, "b": 3.955, "c": 6.819, "beta": 103.33}, "sites": [["Ca", "8f", 0.1297, 0.2848, 0.1379], ["N", "8f", 0.2276, 0.1404, 0.5407], ["S", "4e", 0, 0.7678, 0.25]], "relaxed_in": "r²SCAN", "starting_structure": "a calculated one from the Alexandria database"}, "values": {"gap_slope_with_pressure_meV_per_GPa": -13.3, "gap_slope_with_log_volume_eV": 0.85, "least_direct_gap_slope_with_log_volume_eV": 0.61, "log_moment_slope_with_log_volume": 0.39, "hydrostatic_bulk_modulus_GPa": 63.8}, "ground_state": {"method": "r²SCAN", "program": "dft", "energy_above_hull_meV_per_atom": 39, "band_gap_eV": 0.78, "magnetic_order": "antiferromagnetic"}, "notes_on_the_results": {"notes": ["With 2% less and more volume (steps of 0.02 in ln V), and the shape and atoms relaxed, in the same magnetic order, the pressure changes by +1.33 and −1.23 GPa, which is a bulk modulus of 63.8 GPa. Each 1% of volume changes a by 0.27%, b by 0.36% and c by 0.37%, and the angles too.", "The r²SCAN gap changes by −18 meV when squeezed and by +16 meV when stretched, so dE/d ln V is 0.85 eV and dE/dP is −13.3 meV per GPa.", "The least direct gap changes by −13 meV when squeezed and by +12 meV when stretched, so its dE/d ln V is 0.61 eV and its dE/dP is −9.5 meV per GPa.", "The integral of the spin density's size, which is 0.33 μB per atom, changes by −0.81% when squeezed and by +0.77% when stretched, so d ln m/d ln V is 0.39.", "A slope of under 1 eV in the volume is within the method's error, so even its sign is unsure.", "The remaining notes are on the crystal's structure and ground state.", "In its magnetic order, a distortion shifts atoms by up to 0.03 Å, which is averaged out in the structure that is given.", "Where a spin is spread over several atoms, as here, the gap in r²SCAN was typically about half of HSE06's in our tests."]}, "run_times": {"this_property": ["r²SCAN relaxation in a fixed cell, 11 runs (20 atoms, 120 k-points, spin-polarised): from 39 s (1 step) to 80 s (4 steps) on 16 vCPUs (AMD EPYC), summing to 11 min.", "r²SCAN single point with band energies, 3 runs (20 atoms, 120 k-points, bands at 87 k-points, spin-polarised): 58 to 72 s each on 16 vCPUs (AMD EPYC), summing to 3.1 min.", "Together these used 3.9 vCPU-hours."]}}